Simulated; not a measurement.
{"formula": "Ba2Au3Zn4Bi", "space_group": "P-4m2", "property": "plasma frequency and Fermi velocity", "method": {"name": "r²SCAN", "program": "The DFT code and BoltzTraP2 26.3.1", "known_error": "In our tests on 28 metals, its plasma frequencies missed the measured ones by 13% in the median and were mostly too high, most of all in the magnets Fe and FeSn, at 1.7 and 2.6 times the measured."}, "notes": ["BoltzTraP2 interpolated the bands from 3654 irreducible k-points. The sums over the Fermi surface are at 300 K, without spin–orbit coupling. The plasma frequency is Drude's, unscreened. All electrons are taken to have one mean free path λ, which isn't calculated. Correlations that make electrons heavier are left out."], "values": {"plasma_frequency_eV": 3.39, "rms_fermi_velocity_1e5_m_per_s": 5.22, "resistivity_times_mean_free_path_1e-16_ohm_m2": 24.8, "lowest_plasma_frequency_eV": 1.61, "highest_plasma_frequency_eV": 3.99, "resistivity_times_mean_free_path_along_best_axis_1e-16_ohm_m2": 18.1, "resistivity_times_mean_free_path_along_worst_axis_1e-16_ohm_m2": 96.5}, "structure": {"cell": {"a": 4.748, "c": 10.572}, "sites": [["Ba", "2g", 0, 0.5, 0.2588], ["Au", "1a", 0, 0, 0], ["Au", "2g", 0, 0.5, 0.6097], ["Zn", "1c", 0.5, 0.5, 0.5], ["Zn", "1d", 0, 0, 0.5], ["Zn", "2g", 0, 0.5, 0.8548], ["Bi", "1b", 0.5, 0.5, 0]], "relaxed_in": "r²SCAN", "starting_structure": "a calculated one from the Alexandria database"}, "ground_state": {"method": "r²SCAN", "program": "dft", "energy_above_hull_meV_per_atom": 99, "magnetic_order": "none"}, "notes_on_the_results": {"notes": ["The plasma frequency is 3.99 eV in the ab plane and 1.61 along c, with a root mean square of 3.39. On their own k-mesh, these sums have 0.38 states per eV and atom at the Fermi level.", "The resistivity times λ is 18.1 × 10⁻¹⁶ Ω m² in the ab plane and 96.5 along c, with a harmonic mean of 24.8."]}, "run_times": {"this_property": ["r²SCAN single point with band energies (10 atoms, 196 k-points, bands at 40 k-points): 33 s on 4 vCPUs (Intel Xeon).", "r²SCAN single point with band energies, 12 runs (10 atoms, 196 k-points): from 21 s (bands at 228 k-points) to 92 s (bands at 1,218 k-points) on 16 vCPUs, summing to 9.0 min.", "BoltzTraP2, band interpolation and Boltzmann transport, 5 runs (10 atoms, 6 bands): from 5 s (105 irreducible k-points) to 14 s (1,365 irreducible k-points) on 4 vCPUs (Intel Xeon), summing to 36 s.", "BoltzTraP2, band interpolation and Boltzmann transport (10 atoms, 6 bands, 3,654 irreducible k-points): 61 s on 32 vCPUs (Intel Xeon).", "Together these used 3.0 vCPU-hours."]}}